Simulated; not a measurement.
{"formula": "C6H4N4S", "space_group": "Pbcn", "property": "band gap", "method": {"name": "HSE06, without phonons or spin–orbit coupling, but for the values that name the coupling", "program": "dft", "known_error": ""}, "notes": ["Coordinates of k are in the reciprocal axes of the conventional cell."], "structure": {"cell": {"a": 3.817, "b": 13.529, "c": 12.677}, "sites": [["C", "8d", 0.0829, 0.0691, 0.1981], ["C", "8d", 0.1496, 0.1637, 0.1616], ["C", "8d", 0.1758, 0.0145, 0.6404], ["H", "8d", 0.0742, 0.3587, 0.5251], ["H", "8d", 0.1234, 0.2369, 0.5623], ["N", "8d", 0.2001, 0.3081, 0.5707], ["N", "8d", 0.2449, 0.417, 0.0903], ["S", "4c", 0, 0.2532, 0.25]], "relaxed_in": "r²SCAN+rVV10", "starting_structure": "a measured one from the Crystallography Open Database"}, "values": {"band_gap_eV": 3.04, "gap_type": "direct", "valence_top_at": "zone-boundary point k = (0.5, 0.5, 0)", "conduction_bottom_at": "zone-boundary point k = (0.5, 0.5, 0)", "least_direct_gap_eV": 3.04, "band_gap_with_spin_orbit_eV": 3.04}, "ground_state": {"method": "r²SCAN+rVV10", "program": "dft", "energy_above_hull_meV_per_atom": 251, "band_gap_eV": 2.33, "magnetic_order": "none"}, "notes_on_the_results": {"notes": ["The valence bands are as high at a point near k = (0.45, 0, 0), to within 0.01 eV.", "Spin–orbit coupling doesn't change the gap in r²SCAN on this structure, and so is taken not to change HSE06's."]}, "run_times": {"this_property": ["HSE06 single point with band energies (60 atoms, 24 k-points, bands at 5 k-points): 24 s on 32 vCPUs (AMD EPYC).", "r²SCAN single point, 2 runs (60 atoms): 6 s (20 k-points) and 20 s (56 k-points) on 16 vCPUs.", "r²SCAN single point with band energies, 3 runs (60 atoms, 20 k-points): from 9 s (bands at 26 k-points) to 23 s (bands at 66 k-points) on 16 vCPUs (AMD EPYC), summing to 41 s.", "r²SCAN+SOC single point with band energies (60 atoms, 20 k-points, with a search for the band edges over many further k-points): 23 s on 16 vCPUs (AMD EPYC).", "Together these used 37 vCPU-minutes.", "Of these, the runs added for a study of the band edges with spin–orbit coupling (methods run: r²SCAN, r²SCAN+SOC) used 24 vCPU-minutes.", "A calculation may also rest on runs that weren't added for it."]}}